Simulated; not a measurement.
{"formula": "Cu6SnO8", "space_group": "Fm-3m", "property": "band gap", "method": {"name": "HSE06, without phonons or spin–orbit coupling, but for the values that name the coupling", "program": "dft", "known_error": "In our tests on nine magnetic oxides of copper, HSE06's gap was always wider than the measured one, by 1.4 eV on average."}, "notes": ["Whether the gap is direct is judged in the zone of the magnetic cell, which is twice as large as the crystal's primitive cell and folds its bands.", "That is with the moments along c, and is only an estimate, since a magnet's band edges may be other states in the two methods.", "The remaining notes are on the crystal's structure and ground state.", "r²SCAN can choose the wrong magnetic order, or give one to a crystal that really has none."], "caution": "The crystal's structure or ground state is in some doubt; see the notes after the results.", "values": {"band_gap_eV": 2.49, "gap_type": "direct", "least_direct_gap_eV": 2.49, "band_gap_with_spin_orbit_eV": 2.45, "sizes_of_the_largest_moments_within_atomic_spheres_μB": {"Cu": 0.69}}, "structure": {"cell": {"a": 9.144}, "sites": [["Cu", "24d", 0, 0.25, 0.25], ["Sn", "4a", 0, 0, 0], ["O", "32f", 0.1394, 0.1394, 0.1394]], "relaxed_in": "r²SCAN", "starting_structure": "a calculated one from the Materials Project"}, "ground_state": {"method": "r²SCAN", "program": "dft", "energy_above_hull_meV_per_atom": 51, "band_gap_eV": 0.52, "band_gap_with_spin_orbit_eV": 0.48, "magnetic_order": "antiferromagnetic"}, "notes_on_the_results": {"notes": ["The gap with spin–orbit coupling is HSE06's, less the 0.04 eV that the coupling takes from the gap in r²SCAN on this structure.", "The remaining notes are on the crystal's structure and ground state.", "The crystal's relaxation began in space group R-3m with 15 atoms in the primitive cell, and ended within 0.03 Å of the higher symmetry of space group Fm-3m.", "In its magnetic order, a distortion shifts atoms by up to 0.08 Å, which is averaged out in the structure that is given."]}, "run_times": {"this_property": ["HSE06 single point (30 atoms, 32 k-points, spin-polarised): 90 s on 16 vCPUs (AMD EPYC)."]}}